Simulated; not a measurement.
{"formula": "BaSn5", "space_group": "P6/mmm", "property": "relaxed structure and ground state", "method": {"name": "r²SCAN+D4", "program": "dft", "in_general": "The crystal is relaxed with density functional theory in a plane-wave PAW code, using r²SCAN+D4, with spin. That is r²SCAN, a meta-GGA functional, with the D4 correction for dispersion forces. DFT starts from a learned potential's guess (PET-MAD or PET-OMat) where that lies near the starting structure, and from the starting structure too where the guess goes far. A few collinear magnetic orders are tried wherever a moment survives, and the relaxation keeps the starting symmetry unless such an order lowers it. All this is at 0 K, for perfectly ordered crystals, without zero-point energy, spin–orbit coupling or a Hubbard U. D4 adds an attraction between pairs of atoms, whose strength goes by their elements, their numbers of neighbours and their estimated charges, and a term for triples. For many elements the pairs' strength can change abruptly with the number of neighbours, which put steps of up to 40 meV per atom in the energies of their measured crystals as we scaled the cells. Such steps turned up with Be, Na, Mg, K, Ca, Cr, Mn, Fe, Co, Ni, Rb, Sr, Tc, Ru, Pd, In, Sn, Cs, Ba, Eu, Re, Os, Tl and Pb, though seldom with some of them. Smaller ones, of up to about 7 meV per atom, also turned up with some of the other elements, most often Mo and W.", "caveats": ["Grey tin, the reference for Sn, really lies about 0.02 eV per atom below white tin, the metal (Mehl et al., arXiv:2010.07168), and r²SCAN makes that 0.13. So a metal's formation energy can be about 0.1 eV too high for each Sn atom, as our fit to measured intermetallics also finds, with a wide scatter. That changes its energy above competing phases only as far as elemental Sn is one of those competing phases."]}, "notes": ["Grey tin, the reference for Sn, really lies about 0.02 eV per atom below white tin, the metal (Mehl et al., arXiv:2010.07168), and r²SCAN makes that 0.13. So a metal's formation energy can be about 0.1 eV too high for each Sn atom, as our fit to measured intermetallics also finds, with a wide scatter. That changes its energy above competing phases only as far as elemental Sn is one of those competing phases.", "The dispersion term of r²SCAN+D4 can change abruptly with an atom's number of neighbours. As we scaled measured crystals' cells, this put steps of up to 7 meV per atom in the energies of some with Sn, and of up to 10 meV per atom in the energies of some with Ba. We didn't check this crystal or its elements' references for such a step. One could make its cell and energy wrong."], "values": {"volume_Å3_per_atom": 29.92, "density_g_per_cm3": 6.76, "formation_energy_eV_per_atom": -0.298, "band_gap_eV": 0.0, "magnetic_order": "none"}, "structure": {"cell": {"a": 5.374, "c": 7.178}, "sites": [["Ba", "1a", 0, 0, 0], ["Sn", "1b", 0, 0, 0.5], ["Sn", "4h", "1/3", "2/3", 0.2952]], "relaxed_in": "r²SCAN+D4", "starting_structure": "a calculated one from the Materials Project", "before_relaxation": {"space_group": "P6/mmm", "cell": {"a": 5.387, "c": 7.313}, "sites": [["Ba", "1a", 0, 0, 0], ["Sn", "1b", 0, 0, 0.5], ["Sn", "4h", "1/3", "2/3", 0.296]]}}, "notes_on_the_results": {"notes": ["Relaxed BaSn₅: space group P6/mmm, 6 atoms in the primitive cell, 29.92 Å³ per atom, 6.76 g/cm³", "Neighbours: Ba has 14 Sn (2 at 3.59 and 12 at 3.76 Å). Sn1 has 12 Sn at 3.43 Å and 2 Ba at 3.59 Å. Sn2 has 7 Sn (1 at 2.94, 3 at 3.10 and 3 at 3.43 Å) and 3 Ba at 3.76 Å.", "Formation energy: −0.298 eV per atom, from bcc Ba (space group Im-3m) and grey Sn (space group Fd-3m).", "Magnetism: no moments survive from a start with parallel spins.", "Band gap (r²SCAN+D4): none, so it is a metal. The density of states at the Fermi level, averaged over about 0.1 eV, is 0.47 per eV per atom."]}, "run_times": {"this_calculation": ["r²SCAN+D4 single point, 4 runs (6 atoms): from 4 s (245 k-points, light settings) to 11 s (567 k-points) on 4 vCPUs, summing to 32 s.", "r²SCAN+D4 relaxation (6 atoms, 245 k-points, 5 steps): 14 s on 4 vCPUs (Intel Xeon).", "r²SCAN+D4 relaxation (6 atoms, 567 k-points, 5 steps): 5 s on 16 vCPUs (AMD EPYC).", "r²SCAN+D4 single point with band energies (6 atoms, 384 k-points, bands at 109 k-points): 11 s on 4 vCPUs (AMD EPYC).", "Together these used 5.1 vCPU-minutes."]}}